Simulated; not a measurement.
{"formula": "TiSiO4", "space_group": "F-43m", "property": "spin–orbit splittings at the band edges", "method": {"name": "r²SCAN with spin–orbit coupling", "program": "dft", "known_error": "In our tests on 11 semiconductors with no atom heavier than tellurium, r²SCAN's split-off energies were typically 5% under the measured ones (in Carrier and Wei, arXiv:cond-mat/0403409), while its gaps are usually too narrow, and its spin splittings have had only one test against measurement (Sakano et al., arXiv:1205.3005)."}, "notes": ["The bands, and so the gap, were made self-consistent with spin–orbit coupling, with no atom moved.", "The remaining notes are on the crystal's structure and ground state.", "In a wide-gap oxide of Ti, V, Nb, Ta, Mo or W, the gap in r²SCAN is typically 0 to 15% below the measured edge of absorption, by our tests."], "values": {"r²SCAN_gap_without_the_coupling_eV": 4.58, "r²SCAN_gap_with_the_coupling_eV": 4.58, "valence_top_at": "Γ", "conduction_bottom_at": "X", "valence_spin_splitting_meV": 0, "conduction_spin_splitting_meV": 0, "conduction_spin_splitting_coefficient_α_eV_Å": "under 0.05"}, "structure": {"cell": {"a": 7.89}, "sites": [["Ti", "4a", 0, 0, 0], ["Si", "4c", 0.25, 0.25, 0.25], ["O", "16e", 0.1316, 0.1316, 0.1316]], "relaxed_in": "r²SCAN", "starting_structure": "a calculated one from the Alexandria database"}, "ground_state": {"method": "r²SCAN", "program": "dft", "energy_above_hull_meV_per_atom": 85, "magnetic_order": "none"}, "notes_on_the_results": {"notes": ["Without the coupling, neither edge is a threefold level that lies clear of the other bands, so no split-off energy is given.", "Spins at the valence edge: the band's two branches lie within 1 meV of each other. At Γ the level is fourfold, or nearly, so no one linear coefficient describes it.", "Spins at the conduction edge: the band's two branches lie within 1 meV of each other. Near X they have no splitting that is linear in k, or one with a coefficient under 0.05 eV Å."]}, "run_times": {"this_property": ["r²SCAN+SOC single point with band energies (6 atoms, 4×4×4 k-mesh, with a search for the band edges over many further k-points): 6 s on 16 vCPUs (AMD EPYC)."]}}